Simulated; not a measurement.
{"formula": "Pd4AuZn5", "space_group": "P4/mmm", "property": "optical response and colour of a metal", "method": {"name": "r²SCAN", "program": "dft", "known_error": "In our tests on 21 metals, its reflectance near 633 nm missed the measured one by 4 percentage points in the median, but by 19 to 28 in copper, TiN and AuAl₂, and in an earlier test by 38 in VN."}, "notes": ["The spectrum is that of independent particles, without local fields or spin–orbit coupling. The free electrons' damping isn't calculated, but taken as 0.1 eV. The transitions between bands are smeared by 0.1 eV, and their lifetimes, which would smooth peaks and dips, are left out.", "A reflectance is a flat surface's at normal incidence, and the colour is that of its mirror reflection in daylight. They and ε are means over polarisations. The film is free-standing and has that mean ε, and the sunlight is AM1.5G. The sphere is far smaller than the wavelength, and a value for a range is a mean over photon energy.", "The lowest plasmon is taken as the first energy at which ε₁ rises through zero with an ε₂ under 2, or under 5 if that zero is sharp."], "structure": {"cell": {"a": 2.906, "c": 16.912}, "sites": [["Pd", "2g", 0, 0, 0.2067], ["Pd", "2g", 0, 0, 0.4022], ["Au", "1a", 0, 0, 0], ["Zn", "1d", 0.5, 0.5, 0.5], ["Zn", "2h", 0.5, 0.5, 0.1093], ["Zn", "2h", 0.5, 0.5, 0.3043]], "relaxed_in": "r²SCAN", "starting_structure": "a calculated one from the Alexandria database"}, "values": {"unscreened_plasma_energy_of_free_electrons_eV": 6.99, "least_unscreened_plasma_energy_over_polarisations_eV": 6.39, "polarisation_of_plasmon_and_onset": "along c", "lowest_plasmon_eV": null, "interband_onset_eV": null, "reflectance_percent": {"450 nm": 47, "550 nm": 58, "633 nm": 71, "650 nm": 73}, "permittivity_at_633_nm": {"ε1": -9.7, "ε2": 7.4}, "interband_ε2": {"0.5 eV": 70, "0.75 eV": 31, "1 eV": 19, "1.25 eV": 10, "1.5 eV": 7.5, "2 eV": 6.8, "3 eV": 7.1, "5 eV": 5.9}, "plasmonic_quality_−ε1/ε2_at_633_nm": 1.3, "colour_CIELAB": {"L*": 82, "a*": 4, "b*": 12, "C*": 13}, "sunlight_absorbed_by_an_opaque_piece_percent": 27, "daylight_through_a_10_nm_film_percent": 45, "width_of_hyperbolic_range_eV": 0.0, "absorption_of_a_small_sphere_in_water_um2_per_um3": {"400 to 700 nm": 30, "700 to 1350 nm": 3.1}, "mean_interband_ε2_from_800_to_2500_nm": 22}, "ground_state": {"method": "r²SCAN", "program": "dft", "energy_above_hull_meV_per_atom": 8, "magnetic_order": "none"}, "notes_on_the_results": {"notes": ["The free electrons' plasma energy is 6.99 eV (6.4 across c and 8.1 along c). The plasmon is given for light polarised along c, where the crystal conducts best. That polarisation's ε₁ first rises through zero at 7.05 eV, but with an ε₂ of 3.4 that is too damped to count as a plasmon. With such a loss a zero counts only if its width is under a fifth of its energy, and this one's width is 4.94 eV. That polarisation has no plasmon up to 24 eV.", "For light polarised along c, the ε₂ of the transitions between bands is already over 1 at 0.3 eV, the lowest energy that is looked at, so no onset is given.", "At 633 nm, by axis, ε is −7.6 + 8.8i across c and −14 + 4.7i along c. Depending on the polarisation, it reflects 63% across c and 85% along c, a contrast of 22 points.", "The absorption of a small sphere of it in water has no strong, clear peak between 0.5 and 5 eV, but rises to 72 μm² per μm³ by 5 eV. The sphere's plasmon needs ε₁ near −3.5 and a small ε₂.", "From 4.46 eV to 5.53 eV, ε₁ is negative for one polarisation and positive for another, and that is the widest of several such stretches. But to count as hyperbolic it has to be larger in size than ε₂ in both, and no such range is 0.05 eV wide. Within that stretch it comes nearest at 4.72 eV, where ε is 0.51 + 6.5i across c and −2.0 + 5.7i along c."]}, "run_times": {"this_property": ["r²SCAN single point with independent-particle optics (10 atoms, 484 k-points, 242-point k-mesh for the optics, 143 bands, k·p interpolation between the k-points): 2.0 min on 4 vCPUs (AMD EPYC)."]}}